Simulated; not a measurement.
{"formula": "Sr2MgTeO6", "space_group": "C2/m", "property": "point defect", "of": {"defect": "La on Sr's site"}, "method": {"name": "r²SCAN supercell at one k-point, searched from several starting structures in PBEsol, corrected for its size, and set against HSE06's band edges", "program": "VASP 6.6.1, with our DFT code for the band edges and the permittivity, and pydefect 0.10.1 for the correction", "known_error": "Twenty donors' levels were 0.15 eV from measured ones on average, but the seven deeper than 0.1 eV were 0.4 off and the worst 1.4; formation energies were 0.5 eV off for Schottky and Frenkel pairs, nearly all in halides, and a like calculation of neutral oxygen vacancies was 0.8 eV off."}, "notes": ["Charges from +1 to −1 were calculated, in a supercell of 60 atoms whose images lie 9.7 Å apart. There, at one mean-value k-point, away from Γ, VASP relaxed ten defect structures with PBEsol, and then, with r²SCAN, the best at each charge that the defect held. A relaxation stops, often at its first step in the second functional, once it is predicted to gain under 4 meV more in the first or 8 meV in the second, and that gain is counted. One that runs out of steps may have up to 50 meV left. The size correction (after Kumagai and Oba) uses a static permittivity of 12.9 to 15.8 by axis.", "Where La has a partly filled d or f shell, its levels are less sure, since r²SCAN misplaces such a shell.", "The remaining notes are on the crystal's structure and ground state.", "The gap in r²SCAN is typically 20 to 30% too narrow, by our tests."], "caution": "Some of these results are doubtful; see the notes after them.", "values": {"host_band_gap_eV": 4.58, "stable_charges": [1, 0], "further_charges_may_be_stable": true, "transition_levels": [{"charges": "+1/0", "above_valence_band_eV": null, "below_conduction_band_eV": null}], "formation_energy_with_fermi_level_at_valence_band_top_eV": {"+1": -2.85, "0": null, "-1": 5.91}, "formation_energy_with_fermi_level_in_mid_gap_eV": -0.55, "growth_for_these_energies": {"favours_the_defect": "most", "chemical_potentials_from_elements_at_0_K_eV": {"La": -6.4, "Sr": -4.82}, "in_equilibrium_with": ["elemental Te", "solid MgO from the Materials Project", "solid La₂TeO₆ from the Materials Project", "solid La₆TeO₁₂ (structure by analogy)"]}, "unpaired_electrons": {"+1": 0, "0": 1}}, "structure": {"cell": {"a": 9.694, "b": 5.596, "c": 5.63, "beta": 125.43}, "sites": [["Sr", "4i", 0.2499, 0, 0.7481], ["Mg", "2a", 0, 0, 0], ["Te", "2d", 0, 0.5, 0.5], ["O", "4i", 0.2594, 0, 0.2133], ["O", "8j", 0.024, 0.2584, 0.2842]], "relaxed_in": "r²SCAN", "starting_structure": "a calculated one from the Materials Project"}, "ground_state": {"method": "r²SCAN", "program": "our DFT code", "energy_above_hull_meV_per_atom": 0, "magnetic_order": "none"}, "notes_on_the_results": {"notes": ["Aligned by the mean electrostatic potential, HSE06's valence-band top lies 0.84 eV below r²SCAN's, and its conduction-band bottom 0.27 eV above r²SCAN's, whose gap is 3.47 eV with the supercell's settings. These values leave out spin–orbit coupling, which hardly changes the ground state's gap. Unless it is said below, a deep level stays put while those edges move, so its depth changes by that edge's shift.", "It isn't known whether the defect can turn negative.", "At a charge of +1, it has 12 O at 2.51 to 3.03 Å, where Sr had 12 O at 2.57 to 3.07 Å. At a charge of 0 the defect has the localised electron. 28% of its orbital is on one Te, with 61% in all on six O nearby. The Te's 6 bonds to O, of 1.91 to 1.94 Å, lengthen by between 0.08 and 0.13 Å.", "The following capture's numbers are only for information, and aren't settled, since the energy of one of its two charges isn't. At a charge of 0 the defect can capture a hole from the valence-band top, which frees 3.88 eV. The atoms then move, by 1.9 amu^½ Å in mass-weighted distance, and give 1.52 eV to phonons, so the emission peaks at 2.37 eV. Of that relaxation, 0.41 eV is the correction for the cell's size, mostly for the ions' polarisation beyond it. The motion and its forces are only those within the cell. By the forces that set off that motion, the phonons' mean energy is 78 meV, and so the Huang–Rhys factor is 19. That makes the band 0.81 eV wide at half its height in the cold, and 0.85 eV at 300 K. The two states' parabolas cross 0.92 eV up, which is the classical barrier to capture without light. Any error in HSE06's gap passes into these energies.", "At a charge of 0 the electron is loosely trapped. In our tests such ones came out up to 1.1 eV deeper than in HSE06, so that charge's energy and levels aren't settled.", "These numbers aren't settled, and are only for information. With the Fermi level at the valence-band top, the formation energy came out at 1.04 eV at a charge of 0. A localised carrier's energy is from an orbital of the distorted cell without it, and moves with its band edge from r²SCAN to HSE06. Counted from the valence-band top, the runs put the level (+1/0) at 3.88 eV.", "O₂ is taken as no richer than at 1000 K and 1 bar, and all else is at 0 K. With the Fermi level less than 2.85 eV above the valence-band top its energy is below zero, so it would form until it had pushed the Fermi level back.", "Only the nearest neighbours are listed, so longer bonds may be left out. HSE06 often makes so wide a gap too narrow, by a few tenths of an eV or, in the widest, by over 2 eV, so levels may lie further from one edge or both than is given, and one just inside the true gap may be missed. The edges' error also passes into the formation energies of charged states, and of those with a shallow or localised carrier."]}, "run_times": {"this_property": ["Our DFT code, r²SCAN single point (10 atoms, 4×4×4 k-mesh): 4 s on 4 vCPUs (Intel Xeon 6975P-C).", "Our DFT code, HSE06 single point with band energies (10 atoms, 48 k-points, bands at 2 k-points): 35 s on 16 vCPUs (AMD EPYC).", "Our DFT code, r²SCAN single point with band energies (10 atoms, 162 k-points, bands at 4 k-points): 7 s on 4 vCPUs (AMD EPYC).", "Our DFT code, r²SCAN DFPT Γ-point phonons, permittivity and Born charges with their ground state (10 atoms, 4×4×4 k-mesh, further k-points of its own for the field's response): 88 s on 4 vCPUs (Intel Xeon Platinum 8488C).", "pydefect, finite-size charge corrections, 15 runs: 2 to 3 s each on 4 vCPUs, summing to 35 s.", "Its runs, timed or not, include those on the perfect crystal, and any on an element, but not those behind its hull of competing phases."]}}